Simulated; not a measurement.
{"material": "VB on β-Ga₂O₃(100)", "family": "contacts to zinc oxide and gallium oxide", "design": {"semiconductor": "beta-Ga2O3", "face": "(100)", "contact": "VB"}, "name": "VB on β-Ga₂O₃(100)", "semiconductor": "beta-Ga2O3", "semiconductor_face": "(100)", "contact": "VB", "contact_structure": "relaxed from COD 2107291", "contact_space_group": "Cmcm", "spin": "none, so any magnetic order is left out", "terminating_element": null, "segregated_element": null, "method": "Periodic cells of alternating semiconductor and contact, each with two interfaces and its own orientation of the contact, which takes the strain. The learned potential PET-MAD chose each cell's endings and arrangement. The DFT code then relaxed all but the semiconductor's middle in r²SCAN (PAW, 480 eV). A barrier joins r²SCAN's Fermi level to the bulk's HSE06 band edges through the electrostatic potential in that middle. It and the interface energy are means of the cell's two interfaces. The interface energy is against the bulk semiconductor and the strained contact, whose strain energy is the learned potential's, at the chemical potentials given, which are in the middle of any range that is left free, and against the pure element for any added atoms. That with no reservoir has each cell at the potentials that favour it least, of those that the two crystals allow. A relaxation has settled once its forces are under 0.12 eV/Å and the next step promises under 0.03 eV, or once they are under 0.35 eV/Å and two steps have gained under 0.03 eV.", "check_against_measurements": {"summary": "This method failed its comparison with measurements on such contacts. Against published electron barriers of 28 contacts on ZnO and β-Ga₂O₃, it was 0.57 eV off (root mean square), and 0.28 eV too low on average. The difference between two contacts was 0.75 eV off, which is worse than the 0.25 eV of predicting none, as it makes barriers vary with the metal far more than measured ones do. Compounds and interface energies are unchecked. That comparison came before the search was made to favour stoichiometric faces, and a rerun of most of its cases was still worse than predicting none. The calculated gaps of ZnO and β-Ga₂O₃ are only 2.50 and 4.19 eV, against a measured 3.35 (as quoted in Allen's thesis, University of Canterbury, 2008) and 4.88 (as quoted by Mock et al., Physical Review B 96, 245205, 2017), so hole barriers are probably too low. So these values are this method's, and aren't known to be a real contact's.", "properties": {}}, "notes": ["every interface is clean and at 0 K; the search lets the outer 3 to 4 Å of each crystal mix, which for a reactive metal can take up most or all of the contact, as that may be only 11 Å thick", "the search is short and can miss the lowest arrangement, and the barriers have no image lowering or band bending", "the k-mesh is shifted to leave out the zone's centre, so states at a band's very edge aren't sampled; a negative barrier means that the Fermi level lies in the band, and its size is rough", "in choosing the cells, any more or less O than a stoichiometric face has was priced at whichever end of the semiconductor's range of chemical potentials favours it least"], "caution": "Some of these results are doubtful; see the notes after them.", "electron_barrier_eV": 0.12, "hole_barrier_eV": 4.06, "hse06_band_gap_eV": 4.19, "interface_energy_J_per_m2": 1.1, "interface_energy_with_no_reservoir_J_per_m2": 2.42, "values_are": "means over the cells", "cells_without_a_result": 0, "barrier_standard_error_eV": 0.36, "barrier_standard_error_is": "from the difference between a cell's two interfaces", "chemical_potentials_against_the_elements_eV": {"Ga": -2.61, "O": -1.74, "V": -0.92, "B": -0.92}, "cells": [{"contact_face": "(010)", "contact_strains_percent": [0.3, -1.8], "area_angstrom2": 35.3, "formula": "B32Ga35O55V34", "electron_barrier_eV": 0.18, "hole_barrier_eV": 4.0, "interface_energy_J_per_m2": 0.91, "rough_electron_barriers_at_the_semiconductors_upper_and_lower_faces_from_the_field_in_its_middle_eV": [0.85, -0.48], "k_mesh": [6, 4, 1], "largest_force_eV_per_angstrom": 0.048, "relaxation_settled": true, "thickest_mixed_layer_angstrom": 0.0, "contact_atoms": 66, "contact_atoms_over_3.6_angstrom_from_the_semiconductors": 48, "structure_from_the_learned_potential": {"lattice_angstrom": [[0.0, 5.808, 0.0], [-6.077, 0.0, 0.0], [-3.012, 0.055, 44.023]], "species": ["V", "V", "V", "V", "B", "B", "B", "B", "B", "B", "B", "B", "V", "V", "V", "V", "V", "Ga", "O", "Ga", "O", "O", "O", "O", "O", "O", "Ga", "Ga", "Ga", "Ga", "O", "O", "O", "O", "Ga", "Ga", "Ga", "Ga", "O", "O", "O", "O", "O", "O", "O", "O", "Ga", "Ga", "Ga", "Ga", "O", "O", "O", "O", "Ga", "Ga", "Ga", "Ga", "O", "O", "O", "O", "O", "O", "O", "O", "Ga", "Ga", "Ga", "Ga", "O", "O", "O", "O", "Ga", "Ga", "Ga", "Ga", "O", "O", "O", "O", "O", "O", "O", "O", "Ga", "Ga", "Ga", "Ga", "O", "O", "O", "O", "Ga", "Ga", "Ga", "Ga", "O", "O", "O", "O", "O", "O", "Ga", "O", "O", "V", "V", "V", "V", "V", "B", "B", "B", "B", "B", "B", "B", "B", "V", "V", "V", "V", "V", "V", "V", "V", "B", "B", "B", "B", "B", "B", "B", "B", "V", "V", "V", "V", "V", "V", "V", "V", "B", "B", "B", "B", "B", "B", "B", "B", "V", "V", "V", "V"], "cartesian_positions_angstrom": [[-3.069, 1.435, -17.173], [-0.027, 1.436, -17.172], [-3.065, 4.335, -17.164], [-0.028, 4.338, -17.156], [-4.588, -0.018, -16.493], [-4.581, 2.879, -16.49], [-1.548, -0.02, -16.484], [-1.544, 2.885, -16.481], [-1.558, 1.44, -15.512], [-4.58, 4.329, -15.504], [-4.581, 1.434, -15.496], [-1.547, 4.326, -15.463], [-3.074, 5.763, -14.839], [-0.047, -0.018, -14.816], [-0.006, 2.888, -14.801], [-3.064, 2.882, -14.796], [-1.492, 4.366, -13.19], [-1.402, 1.267, -13.028], [-2.806, 2.854, -12.904], [-4.838, 5.113, -12.862], [-2.964, 5.662, -12.869], [-0.18, 2.951, -12.848], [-4.588, 4.332, -11.088], [-1.498, 1.517, -11.044], [-1.51, 4.203, -11.042], [-4.564, 1.639, -10.975], [-3.059, 2.862, -10.921], [-6.054, 2.874, -10.867], [-1.519, 5.75, -10.009], [-4.55, 0.082, -9.965], [-3.023, 0.035, -8.999], [-0.008, 0.031, -8.999], [-3.037, 2.914, -8.99], [-0.004, 2.909, -8.958], [-4.551, 2.918, -7.891], [-1.527, 2.914, -7.889], [-0.002, 5.735, -7.03], [-3.035, 5.738, -7.026], [-4.553, 4.53, -7.036], [-1.521, 4.525, -7.028], [-4.553, 1.337, -6.928], [-1.522, 1.338, -6.918], [-3.039, 0.15, -5.077], [0.001, 0.149, -5.081], [-3.038, 2.77, -4.931], [0.0, 2.77, -4.931], [-1.519, 1.561, -4.864], [-4.557, 1.561, -4.864], [-3.038, 4.38, -4.054], [0.0, 4.38, -4.054], [-1.519, 4.423, -3.02], [-4.557, 4.423, -3.02], [-1.519, 1.426, -2.931], [-4.557, 1.426, -2.931], [0.0, 1.469, -1.897], [-3.038, 1.469, -1.897], [-1.519, 4.288, -1.087], [-4.557, 4.288, -1.087], [0.0, 3.079, -1.02], [-3.038, 3.079, -1.02], [0.0, 5.69, -0.913], [-3.038, 5.69, -0.913], [-1.519, 4.504, 0.913], [-4.557, 4.504, 0.913], [-1.519, 1.308, 1.02], [-4.557, 1.308, 1.02], [0.0, 0.099, 1.087], [-3.038, 0.099, 1.087], [-1.519, 2.918, 1.897], [-4.557, 2.918, 1.897], [0.0, 2.961, 2.931], [-3.038, 2.961, 2.931], [0.0, 5.772, 3.02], [-3.038, 5.772, 3.02], [-4.557, 0.006, 4.054], [-1.519, 0.006, 4.054], [0.0, 2.826, 4.864], [-3.038, 2.826, 4.864], [-4.557, 1.616, 4.931], [-1.519, 1.616, 4.931], [-4.554, 4.233, 5.059], [-1.522, 4.232, 5.059], [0.0, 3.048, 6.882], [-3.038, 3.042, 6.893], [-0.001, 5.643, 6.988], [-3.039, 5.656, 6.988], [-4.553, 4.446, 7.04], [-1.526, 4.446, 7.039], [0.001, 1.457, 7.824], [-3.037, 1.456, 7.859], [-4.574, 1.477, 8.89], [-1.5, 1.477, 8.891], [-4.55, 4.331, 9.002], [-1.527, 4.331, 9.002], [0.0, 4.399, 9.977], [-3.038, 4.325, 10.072], [-4.473, 1.423, 10.801], [-1.604, 1.42, 10.803], [-3.038, 0.143, 10.927], [-3.038, 2.712, 10.948], [0.001, 0.165, 11.014], [-6.077, 2.789, 10.987], [-4.759, 1.463, 12.92], [-1.314, 1.462, 12.92], [-0.002, 2.973, 12.878], [-4.777, 4.422, 12.982], [-1.3, 4.426, 12.984], [-6.068, 5.829, 13.155], [-4.528, 1.473, 14.792], [-1.55, 1.473, 14.792], [-1.556, 4.407, 14.797], [-4.522, 4.407, 14.799], [-0.001, 5.842, 15.433], [-0.001, 2.939, 15.478], [-3.038, 2.938, 15.515], [-3.039, 5.845, 15.519], [-0.001, 1.486, 16.461], [-0.001, 4.391, 16.467], [-3.04, 1.49, 16.504], [-3.039, 4.389, 16.515], [-4.565, 5.843, 17.164], [-1.514, 5.843, 17.165], [-4.562, 2.938, 17.167], [-1.516, 2.939, 17.168], [-3.04, 4.392, 18.829], [-0.002, 4.392, 18.82], [-3.04, 1.487, 18.828], [-0.002, 1.487, 18.818], [-1.52, 2.938, 19.501], [-4.56, 2.938, 19.501], [-1.52, 5.842, 19.5], [-4.56, 5.842, 19.5], [-1.519, 4.391, 20.508], [-4.56, 4.391, 20.508], [-1.519, 1.487, 20.508], [-4.56, 1.487, 20.508], [-0.001, 2.94, 21.187], [-3.04, 2.94, 21.186], [-0.001, 5.844, 21.186], [-3.04, 5.844, 21.186], [-1.52, 4.392, 22.837], [-4.559, 4.392, 22.838], [-1.52, 1.488, 22.838], [-4.559, 1.488, 22.837], [-0.001, 2.939, 23.515], [-3.04, 2.939, 23.514], [-0.001, 5.843, 23.515], [-3.04, 5.843, 23.515], [-0.001, 4.392, 24.523], [-3.04, 4.391, 24.524], [-0.001, 1.488, 24.521], [-3.04, 1.488, 24.522], [-4.558, 2.94, 25.201], [-1.521, 2.94, 25.198], [-4.558, 5.844, 25.201], [-1.521, 5.843, 25.198]]}, "structure_relaxed_in_r2scan": {"lattice_angstrom": [[0.0, 5.808, 0.0], [-6.077, 0.0, 0.0], [-3.003, 0.012, 43.956]], "species": ["V", "V", "V", "V", "B", "B", "B", "B", "B", "B", "B", "B", "V", "V", "V", "V", "V", "Ga", "O", "Ga", "O", "O", "O", "O", "O", "O", "Ga", "Ga", "Ga", "Ga", "O", "O", "O", "O", "Ga", "Ga", "Ga", "Ga", "O", "O", "O", "O", "O", "O", "O", "O", "Ga", "Ga", "Ga", "Ga", "O", "O", "O", "O", "Ga", "Ga", "Ga", "Ga", "O", "O", "O", "O", "O", "O", "O", "O", "Ga", "Ga", "Ga", "Ga", "O", "O", "O", "O", "Ga", "Ga", "Ga", "Ga", "O", "O", "O", "O", "O", "O", "O", "O", "Ga", "Ga", "Ga", "Ga", "O", "O", "O", "O", "Ga", "Ga", "Ga", "Ga", "O", "O", "O", "O", "O", "O", "Ga", "O", "O", "V", "V", "V", "V", "V", "B", "B", "B", "B", "B", "B", "B", "B", "V", "V", "V", "V", "V", "V", "V", "V", "B", "B", "B", "B", "B", "B", "B", "B", "V", "V", "V", "V", "V", "V", "V", "V", "B", "B", "B", "B", "B", "B", "B", "B", "V", "V", "V", "V"], "cartesian_positions_angstrom": [[-3.078, 1.477, -17.141], [-0.03, 1.476, -17.118], [-3.07, 4.379, -17.13], [-0.038, 4.375, -17.124], [-4.592, 0.02, -16.455], [-4.58, 2.92, -16.458], [-1.562, 0.025, -16.46], [-1.55, 2.928, -16.471], [-1.57, 1.486, -15.486], [-4.583, 4.361, -15.49], [-4.582, 1.479, -15.475], [-1.552, 4.371, -15.462], [-3.076, 5.795, -14.823], [-0.063, 0.002, -14.788], [-0.036, 2.942, -14.79], [-3.038, 2.945, -14.787], [-1.509, 4.379, -13.166], [-1.395, 1.291, -13.02], [-2.803, 2.847, -12.843], [-4.812, 5.193, -12.856], [-2.936, 5.696, -12.802], [-0.176, 2.964, -12.804], [-4.588, 4.334, -11.041], [-1.483, 1.531, -10.971], [-1.517, 4.19, -10.959], [-4.566, 1.649, -10.9], [-3.056, 2.864, -10.917], [-6.052, 2.89, -10.859], [-1.52, 5.76, -9.992], [-4.553, 0.074, -9.947], [-3.026, 0.033, -8.956], [-0.008, 0.028, -8.955], [-3.039, 2.914, -8.941], [0.001, 2.915, -8.912], [-4.55, 2.924, -7.876], [-1.526, 2.921, -7.88], [-0.002, 5.73, -7.023], [-3.035, 5.734, -7.02], [-4.554, 4.523, -6.971], [-1.521, 4.52, -6.969], [-4.554, 1.338, -6.888], [-1.522, 1.339, -6.884], [-3.039, 0.159, -5.043], [0.0, 0.158, -5.047], [-3.038, 2.77, -4.931], [0.0, 2.77, -4.931], [-1.519, 1.561, -4.864], [-4.557, 1.561, -4.864], [-3.038, 4.38, -4.054], [0.0, 4.38, -4.054], [-1.519, 4.423, -3.02], [-4.557, 4.423, -3.02], [-1.519, 1.426, -2.931], [-4.557, 1.426, -2.931], [0.0, 1.469, -1.897], [-3.038, 1.469, -1.897], [-1.519, 4.288, -1.087], [-4.557, 4.288, -1.087], [0.0, 3.079, -1.02], [-3.038, 3.079, -1.02], [0.0, 5.69, -0.913], [-3.038, 5.69, -0.913], [-1.519, 4.504, 0.913], [-4.557, 4.504, 0.913], [-1.519, 1.308, 1.02], [-4.557, 1.308, 1.02], [0.0, 0.099, 1.087], [-3.038, 0.099, 1.087], [-1.519, 2.918, 1.897], [-4.557, 2.918, 1.897], [0.0, 2.961, 2.931], [-3.038, 2.961, 2.931], [0.0, 5.772, 3.02], [-3.038, 5.772, 3.02], [-4.557, 0.006, 4.054], [-1.519, 0.006, 4.054], [0.0, 2.826, 4.864], [-3.038, 2.826, 4.864], [-4.557, 1.616, 4.931], [-1.519, 1.616, 4.931], [-4.555, 4.222, 5.025], [-1.522, 4.222, 5.025], [-0.0, 3.051, 6.859], [-3.038, 3.043, 6.87], [-0.0, 5.652, 6.945], [-3.038, 5.664, 6.946], [-4.551, 4.452, 7.038], [-1.526, 4.452, 7.038], [-0.0, 1.456, 7.828], [-3.038, 1.452, 7.866], [-4.575, 1.47, 8.875], [-1.502, 1.47, 8.875], [-4.549, 4.341, 8.97], [-1.528, 4.341, 8.97], [-0.0, 4.407, 9.962], [-3.039, 4.324, 10.055], [-4.478, 1.418, 10.823], [-1.599, 1.418, 10.824], [-3.039, 0.142, 10.891], [-3.039, 2.707, 10.9], [-0.0, 0.165, 10.983], [-6.077, 2.793, 10.924], [-4.761, 1.485, 12.864], [-1.316, 1.485, 12.864], [-0.002, 2.978, 12.826], [-4.784, 4.404, 12.969], [-1.294, 4.406, 12.968], [-6.076, 5.856, 13.178], [-4.555, 1.456, 14.795], [-1.521, 1.458, 14.797], [-1.543, 4.422, 14.789], [-4.536, 4.423, 14.79], [-0.0, 5.84, 15.449], [-0.0, 2.936, 15.479], [-3.039, 2.945, 15.522], [-3.039, 5.843, 15.52], [0.0, 1.488, 16.463], [-0.002, 4.387, 16.464], [-3.039, 1.488, 16.486], [-3.039, 4.39, 16.509], [-4.574, 5.841, 17.138], [-1.504, 5.842, 17.136], [-4.555, 2.937, 17.139], [-1.523, 2.937, 17.139], [-3.039, 4.387, 18.827], [0.0, 4.39, 18.812], [-3.038, 1.486, 18.82], [-0.0, 1.485, 18.813], [-1.52, 2.937, 19.48], [-4.558, 2.937, 19.48], [-1.518, 5.84, 19.479], [-4.56, 5.84, 19.48], [-1.518, 4.389, 20.483], [-4.56, 4.388, 20.484], [-1.518, 1.485, 20.484], [-4.558, 1.485, 20.483], [0.0, 2.938, 21.156], [-3.038, 2.936, 21.152], [-0.001, 5.842, 21.152], [-3.04, 5.84, 21.151], [-1.52, 4.388, 22.816], [-4.558, 4.389, 22.819], [-1.52, 1.486, 22.821], [-4.558, 1.487, 22.819], [-0.0, 2.939, 23.487], [-3.039, 2.938, 23.486], [-0.001, 5.841, 23.488], [-3.039, 5.841, 23.49], [-0.001, 4.39, 24.494], [-3.038, 4.39, 24.492], [-0.002, 1.485, 24.49], [-3.039, 1.486, 24.494], [-4.558, 2.937, 25.157], [-1.521, 2.935, 25.155], [-4.559, 5.841, 25.157], [-1.52, 5.841, 25.155]]}}, {"contact_face": "(010)", "contact_strains_percent": [2.7, -4.2], "area_angstrom2": 35.3, "formula": "B32Ga33O51V35", "electron_barrier_eV": 0.06, "hole_barrier_eV": 4.12, "interface_energy_J_per_m2": 1.3, "rough_electron_barriers_at_the_semiconductors_upper_and_lower_faces_from_the_field_in_its_middle_eV": [0.34, -0.21], "k_mesh": [6, 4, 1], "largest_force_eV_per_angstrom": 0.058, "relaxation_settled": true, "thickest_mixed_layer_angstrom": 0.0, "contact_atoms": 67, "contact_atoms_over_3.6_angstrom_from_the_semiconductors": 47, "structure_from_the_learned_potential": {"lattice_angstrom": [[0.0, 5.808, 0.0], [-6.077, 0.0, 0.0], [1.52, -1.429, 42.172]], "species": ["V", "V", "V", "V", "B", "B", "B", "B", "B", "B", "B", "B", "V", "V", "V", "V", "V", "V", "Ga", "Ga", "O", "O", "O", "O", "O", "O", "O", "Ga", "Ga", "Ga", "Ga", "O", "O", "O", "O", "Ga", "Ga", "Ga", "Ga", "O", "O", "O", "O", "O", "O", "O", "O", "Ga", "Ga", "Ga", "Ga", "O", "O", "O", "O", "Ga", "Ga", "Ga", "Ga", "O", "O", "O", "O", "O", "O", "O", "O", "Ga", "Ga", "Ga", "Ga", "O", "O", "O", "O", "Ga", "Ga", "Ga", "Ga", "O", "O", "O", "O", "O", "O", "O", "O", "Ga", "Ga", "Ga", "Ga", "O", "O", "O", "O", "Ga", "Ga", "Ga", "O", "O", "O", "O", "V", "V", "V", "V", "V", "B", "B", "B", "B", "B", "B", "B", "B", "V", "V", "V", "V", "V", "V", "V", "V", "B", "B", "B", "B", "B", "B", "B", "B", "V", "V", "V", "V", "V", "V", "V", "V", "B", "B", "B", "B", "B", "B", "B", "B", "V", "V", "V", "V"], "cartesian_positions_angstrom": [[-4.56, 2.897, -17.171], [-4.557, -0.008, -17.172], [-1.516, -0.008, -17.172], [-1.512, 2.897, -17.172], [-3.036, 4.338, -16.492], [-3.037, 1.447, -16.49], [0.002, 4.354, -16.472], [0.002, 1.446, -16.468], [-4.55, 1.454, -15.531], [-1.524, 1.452, -15.531], [-4.557, 4.346, -15.478], [-1.513, 4.347, -15.479], [-3.036, 5.77, -14.853], [-3.033, 2.898, -14.806], [0.002, 2.919, -14.789], [0.005, -0.006, -14.75], [-4.53, 4.387, -13.193], [-1.534, 4.379, -13.194], [-4.623, 1.232, -13.138], [-1.445, 1.223, -13.146], [-3.029, 5.673, -12.793], [-6.068, 3.194, -12.784], [-3.053, 2.904, -12.78], [-4.58, 1.594, -11.117], [-1.496, 1.595, -11.125], [-1.519, 4.25, -11.009], [-4.555, 4.254, -11.006], [-3.039, 2.946, -10.833], [-6.076, 2.964, -10.828], [-4.555, 0.034, -10.037], [-1.518, 0.035, -10.043], [-3.034, 0.09, -9.043], [-6.077, 0.075, -9.037], [-3.038, 2.882, -8.956], [-0.0, 2.883, -8.949], [-1.519, 2.923, -7.866], [-4.557, 2.923, -7.867], [-3.038, 5.76, -7.047], [0.0, 5.757, -7.048], [-4.554, 4.552, -7.071], [-1.52, 4.552, -7.069], [-1.519, 1.342, -6.924], [-4.555, 1.342, -6.925], [-3.038, 0.148, -5.091], [0.001, 0.148, -5.093], [-3.038, 2.77, -4.931], [0.0, 2.77, -4.931], [-1.519, 1.561, -4.864], [-4.557, 1.561, -4.864], [-3.038, 4.38, -4.054], [0.0, 4.38, -4.054], [-1.519, 4.423, -3.02], [-4.557, 4.423, -3.02], [-1.519, 1.426, -2.931], [-4.557, 1.426, -2.931], [0.0, 1.469, -1.897], [-3.038, 1.469, -1.897], [-1.519, 4.288, -1.087], [-4.557, 4.288, -1.087], [0.0, 3.079, -1.02], [-3.038, 3.079, -1.02], [0.0, 5.69, -0.913], [-3.038, 5.69, -0.913], [-1.519, 4.504, 0.913], [-4.557, 4.504, 0.913], [-1.519, 1.308, 1.02], [-4.557, 1.308, 1.02], [0.0, 0.099, 1.087], [-3.038, 0.099, 1.087], [-1.519, 2.918, 1.897], [-4.557, 2.918, 1.897], [0.0, 2.961, 2.931], [-3.038, 2.961, 2.931], [0.0, 5.772, 3.02], [-3.038, 5.772, 3.02], [-4.557, 0.006, 4.054], [-1.519, 0.006, 4.054], [0.0, 2.826, 4.864], [-3.038, 2.826, 4.864], [-4.557, 1.616, 4.931], [-1.519, 1.616, 4.931], [-4.557, 4.237, 5.072], [-1.518, 4.236, 5.069], [-3.036, 3.051, 6.913], [-0.003, 3.051, 6.912], [-3.037, 5.666, 7.034], [-0.003, 5.665, 7.035], [-4.558, 4.461, 7.021], [-1.52, 4.456, 7.02], [-0.038, 1.475, 7.904], [-2.997, 1.475, 7.906], [-4.557, 1.493, 8.937], [-1.517, 1.492, 9.004], [-4.558, 4.335, 8.997], [-1.52, 4.336, 9.001], [-0.004, 4.368, 9.978], [-3.036, 4.368, 9.979], [-4.556, 1.47, 10.822], [-6.038, 0.133, 10.977], [-3.074, 0.132, 10.979], [-6.04, 2.798, 10.988], [-3.073, 2.797, 10.99], [-1.515, 1.466, 11.233], [-0.026, 5.824, 12.955], [-3.008, 5.824, 12.955], [-0.024, 2.917, 12.96], [-3.011, 2.917, 12.96], [-1.518, 1.466, 13.566], [-4.556, 1.464, 13.588], [-4.557, 4.37, 13.605], [-1.518, 4.37, 13.624], [-6.073, 1.466, 14.606], [-3.04, 1.466, 14.606], [-6.072, 4.372, 14.621], [-3.041, 4.372, 14.621], [-4.555, 2.917, 15.294], [-4.555, 5.826, 15.295], [-1.517, 2.915, 15.299], [-1.517, 5.828, 15.299], [0.002, 4.371, 16.951], [0.002, 1.467, 16.949], [-3.036, 4.371, 16.951], [-3.037, 1.467, 16.949], [-1.518, 2.918, 17.64], [-1.518, 5.823, 17.64], [-4.556, 2.918, 17.638], [-4.556, 5.822, 17.638], [0.002, 2.919, 18.642], [0.002, 5.823, 18.642], [-3.037, 2.919, 18.642], [-3.037, 5.823, 18.642], [-1.516, 1.467, 19.331], [-1.516, 4.371, 19.331], [-4.554, 1.467, 19.331], [-4.554, 4.371, 19.33], [0.002, 2.919, 20.975], [0.003, 5.823, 20.975], [-3.036, 2.919, 20.975], [-3.036, 5.823, 20.975], [-1.517, 1.466, 21.663], [-1.517, 4.37, 21.663], [-4.555, 1.466, 21.664], [-4.555, 4.37, 21.664], [0.003, 1.467, 22.668], [0.002, 4.371, 22.669], [-3.037, 1.467, 22.668], [-3.036, 4.371, 22.669], [-1.516, 5.823, 23.354], [-1.516, 2.919, 23.355], [-4.554, 5.824, 23.356], [-4.554, 2.919, 23.356]]}, "structure_relaxed_in_r2scan": {"lattice_angstrom": [[0.0, 5.808, 0.0], [-6.077, 0.0, 0.0], [1.521, -1.397, 42.143]], "species": ["V", "V", "V", "V", "B", "B", "B", "B", "B", "B", "B", "B", "V", "V", "V", "V", "V", "V", "Ga", "Ga", "O", "O", "O", "O", "O", "O", "O", "Ga", "Ga", "Ga", "Ga", "O", "O", "O", "O", "Ga", "Ga", "Ga", "Ga", "O", "O", "O", "O", "O", "O", "O", "O", "Ga", "Ga", "Ga", "Ga", "O", "O", "O", "O", "Ga", "Ga", "Ga", "Ga", "O", "O", "O", "O", "O", "O", "O", "O", "Ga", "Ga", "Ga", "Ga", "O", "O", "O", "O", "Ga", "Ga", "Ga", "Ga", "O", "O", "O", "O", "O", "O", "O", "O", "Ga", "Ga", "Ga", "Ga", "O", "O", "O", "O", "Ga", "Ga", "Ga", "O", "O", "O", "O", "V", "V", "V", "V", "V", "B", "B", "B", "B", "B", "B", "B", "B", "V", "V", "V", "V", "V", "V", "V", "V", "B", "B", "B", "B", "B", "B", "B", "B", "V", "V", "V", "V", "V", "V", "V", "V", "B", "B", "B", "B", "B", "B", "B", "B", "V", "V", "V", "V"], "cartesian_positions_angstrom": [[-4.564, 2.869, -17.152], [-4.553, -0.042, -17.155], [-1.523, -0.043, -17.156], [-1.512, 2.868, -17.152], [-3.038, 4.305, -16.476], [-3.038, 1.426, -16.476], [0.001, 4.317, -16.452], [0.0, 1.418, -16.451], [-4.553, 1.424, -15.542], [-1.523, 1.421, -15.545], [-4.553, 4.308, -15.467], [-1.523, 4.308, -15.468], [-3.038, 5.738, -14.84], [-3.037, 2.871, -14.769], [-0.001, 2.872, -14.76], [0.0, -0.058, -14.717], [-4.578, 4.424, -13.165], [-1.492, 4.414, -13.169], [-4.649, 1.233, -13.19], [-1.43, 1.229, -13.193], [-3.028, 5.642, -12.76], [-6.068, 3.247, -12.732], [-3.05, 3.014, -12.729], [-4.587, 1.614, -11.061], [-1.488, 1.614, -11.067], [-1.509, 4.251, -10.921], [-4.564, 4.254, -10.917], [-3.038, 2.952, -10.833], [-6.074, 2.964, -10.802], [-4.557, 0.057, -10.03], [-1.519, 0.056, -10.035], [-3.036, 0.097, -8.997], [-6.078, 0.086, -8.991], [-3.037, 2.894, -8.908], [0.0, 2.894, -8.888], [-1.522, 2.934, -7.853], [-4.552, 2.934, -7.854], [-3.038, 5.759, -7.05], [0.0, 5.755, -7.051], [-4.554, 4.549, -6.995], [-1.521, 4.548, -6.993], [-1.521, 1.349, -6.876], [-4.555, 1.349, -6.877], [-3.038, 0.158, -5.049], [0.0, 0.157, -5.052], [-3.038, 2.77, -4.931], [0.0, 2.77, -4.931], [-1.519, 1.561, -4.864], [-4.557, 1.561, -4.864], [-3.038, 4.38, -4.054], [0.0, 4.38, -4.054], [-1.519, 4.423, -3.02], [-4.557, 4.423, -3.02], [-1.519, 1.426, -2.931], [-4.557, 1.426, -2.931], [0.0, 1.469, -1.897], [-3.038, 1.469, -1.897], [-1.519, 4.288, -1.087], [-4.557, 4.288, -1.087], [0.0, 3.079, -1.02], [-3.038, 3.079, -1.02], [0.0, 5.69, -0.913], [-3.038, 5.69, -0.913], [-1.519, 4.504, 0.913], [-4.557, 4.504, 0.913], [-1.519, 1.308, 1.02], [-4.557, 1.308, 1.02], [0.0, 0.099, 1.087], [-3.038, 0.099, 1.087], [-1.519, 2.918, 1.897], [-4.557, 2.918, 1.897], [0.0, 2.961, 2.931], [-3.038, 2.961, 2.931], [0.0, 5.772, 3.02], [-3.038, 5.772, 3.02], [-4.557, 0.006, 4.054], [-1.519, 0.006, 4.054], [0.0, 2.826, 4.864], [-3.038, 2.826, 4.864], [-4.557, 1.616, 4.931], [-1.519, 1.616, 4.931], [-4.557, 4.227, 5.029], [-1.519, 4.225, 5.024], [-3.033, 3.05, 6.87], [-0.004, 3.05, 6.87], [-3.033, 5.672, 6.97], [-0.004, 5.672, 6.97], [-4.557, 4.468, 7.017], [-1.518, 4.458, 7.021], [-0.038, 1.467, 7.897], [-2.998, 1.467, 7.897], [-4.556, 1.486, 8.887], [-1.518, 1.488, 8.97], [-4.556, 4.34, 8.947], [-1.518, 4.345, 8.966], [0.004, 4.366, 9.96], [-3.04, 4.366, 9.96], [-4.556, 1.468, 10.808], [-6.017, 0.131, 10.943], [-3.094, 0.131, 10.943], [-6.019, 2.798, 10.952], [-3.092, 2.798, 10.952], [-1.518, 1.466, 11.27], [-0.062, 5.828, 12.948], [-2.972, 5.828, 12.948], [-0.056, 2.906, 12.952], [-2.978, 2.906, 12.952], [-1.517, 1.464, 13.602], [-4.555, 1.462, 13.564], [-4.555, 4.368, 13.602], [-1.517, 4.366, 13.649], [-6.073, 1.463, 14.598], [-3.037, 1.463, 14.599], [-6.072, 4.368, 14.609], [-3.038, 4.368, 14.609], [-4.555, 2.918, 15.279], [-4.555, 5.816, 15.278], [-1.517, 2.912, 15.302], [-1.517, 5.822, 15.301], [0.007, 4.368, 16.947], [0.004, 1.464, 16.942], [-3.041, 4.368, 16.947], [-3.038, 1.464, 16.942], [-1.517, 2.916, 17.631], [-1.517, 5.821, 17.632], [-4.555, 2.917, 17.625], [-4.555, 5.82, 17.626], [0.002, 2.915, 18.627], [0.003, 5.82, 18.628], [-3.036, 2.915, 18.627], [-3.036, 5.82, 18.628], [-1.517, 1.465, 19.319], [-1.517, 4.368, 19.319], [-4.555, 1.463, 19.316], [-4.555, 4.367, 19.316], [0.004, 2.919, 20.963], [0.005, 5.823, 20.968], [-3.037, 2.919, 20.963], [-3.038, 5.823, 20.968], [-1.516, 1.466, 21.655], [-1.516, 4.369, 21.652], [-4.555, 1.468, 21.648], [-4.555, 4.368, 21.65], [0.003, 1.467, 22.65], [0.001, 4.37, 22.652], [-3.036, 1.467, 22.65], [-3.034, 4.37, 22.652], [-1.517, 5.822, 23.337], [-1.516, 2.915, 23.336], [-4.555, 5.824, 23.328], [-4.555, 2.918, 23.335]]}}], "notes_on_the_results": {"notes": ["in cell 1 one or more of the contact's atoms have at least four O neighbours, as in their oxide, which the mixed layer's thickness can miss; the barrier is that of this reacted interface", "at electron barriers under 0.31 eV the Fermi level is inside r²SCAN's own conduction band, whose electrons may hold the barrier up", "the search could add or remove atoms at the chemical potentials given, as if from a reservoir, and the interface energy includes what that gained; had the two crystals been their only source, with pure elements left over, the same cells would give 2.42 J/m², or less if those elements reacted in turn", "the valence edge is the highest level on the k-mesh, without spin–orbit coupling, so the gap and the hole barrier may be a little over this method's converged values"]}, "run_times": ["structure search with the learned potential PET-MAD, 5 runs (135 to 156 atoms): 761 to 926 s each on 16 vCPUs (AMD EPYC).", "r²SCAN relaxation, 2 runs (151 to 156 atoms): 139 to 184 s each on 16 vCPUs (AMD EPYC, Intel Xeon).", "r²SCAN single point (156 atoms): 508 s on 16 vCPUs (AMD EPYC).", "r²SCAN single point (151 atoms): 158 s on 16 vCPUs (AMD EPYC)."]}